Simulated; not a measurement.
{"formula": "Na3InU3Se8", "space_group": "R-3m", "property": "electric field gradients and quadrupole couplings", "method": {"name": "r²SCAN+rVV10", "program": "dft", "known_error": "In our tests on 74 crystals, none a known magnet or with a U, 83 quadrupole couplings lay typically 10% from the measured ones, but small ones can be far off, and in four salts with nearly degenerate d orbitals Fe's Mössbauer splittings were mostly 1.6 to 3 times too large."}, "notes": ["The gradients are for atoms at rest. Vzz is the tensor's principal value of largest size. A coupling is the size of eQVzz/h, for the isotope's tabulated quadrupole moment Q (Stone, IAEA, INDC(NDS)-0833, 2021). A site's number counts its element's sites in the structure's order.", "Spin–orbit coupling is left out, which can move the gradients at and beside In and U. In our tests it moved some heavy elements' by next to nothing, and Bi's in Bi₂Se₃ by over half.", "The gradients are those of the magnetic state, whose order, uneven filling of the orbitals or slight distortion can give a site a gradient or an asymmetry that the structure's symmetry forbids. Where it makes a site's atoms differ, the largest is given. An NQR line leaves out the hyperfine field of that order, which would split it.", "The remaining notes are on the crystal's structure and ground state.", "A partly filled 5f shell has several states in r²SCAN, and a calculation can end in one that is up to 0.1 eV per atom above the lowest, with another gap and another ranking of the magnetic orders.", "The ground state's moments on uranium are the spins alone, without the orbital moments that spin–orbit coupling brings. The real moments on uranium, and their order, may be quite different, or they may vanish.", "r²SCAN puts the filled 5f levels of uranium too high and the empty ones too low, which can close a gap, and then makes its magnetic order unreliable.", "r²SCAN+rVV10 can give a metal moments that are too large, or that the real one lacks, and can choose the wrong order."], "caution": "Some of these results are doubtful; see the notes after them.", "structure": {"cell": {"a": 8.28, "c": 20.634}, "sites": [["Na", "9d", 0.5, 0, 0.5], ["In", "3a", 0, 0, 0], ["U", "9e", 0.5, 0, 0], ["Se", "6c", 0, 0, 0.2539], ["Se", "18h", 0.1701, 0.8299, 0.5895]], "relaxed_in": "r²SCAN+rVV10", "starting_structure": "a calculated one from the Alexandria database"}, "values": {"sites": {"Na": {"Vzz_1e21_V_per_m2": 0.16, "asymmetry": 0.74, "isotope": "23Na", "quadrupole_coupling_size_MHz": 0.396, "highest_NQR_line_MHz": 0.215}, "In": {"Vzz_1e21_V_per_m2": -0.9, "asymmetry": 0.0, "Vzz_axis": "along c", "isotope": "115In", "quadrupole_coupling_size_MHz": 16.7, "highest_NQR_line_MHz": 2.79}, "U": {"Vzz_1e21_V_per_m2": null}, "Se1": {"Vzz_1e21_V_per_m2": null}, "Se2": {"Vzz_1e21_V_per_m2": 11.1, "asymmetry": 0.0}}}, "ground_state": {"method": "r²SCAN+rVV10", "program": "dft", "energy_above_hull_meV_per_atom": 37, "magnetic_order": "ferromagnetic", "kind_of_order_is_decided_in_this_method": false}, "notes_on_the_results": {"notes": ["In 10²¹ V/m², Vzz comes out as +5.97 (asymmetry 0.36) at U. That isn't given as a value, since the f shell may be partly filled, and this calculation can't be relied on for which of its orbitals are filled.", "In 10²¹ V/m², Vzz comes out as +0.11 (asymmetry 0.00) at Se1. That isn't given as a value, since it changes much with the k-points.", "By Löwdin's projections, In's p orbital along the axis of Vzz holds 0.55 electrons, and the two across it 0.52 each on average. These counts move charge from anions to cations, so they compare only between sites with like neighbours, and to about 0.03 electron. In our tests an imbalance of under 0.2 electron followed the gradient poorly.", "At Na and Se2, a coarser mesh of k-points may change the gradient by up to a quarter, or by 0.04 × 10²¹ V/m² where it is small.", "The remaining notes are on the crystal's structure and ground state.", "The magnetic order is undecided, since the lowest states are too close to rank with confidence."]}, "run_times": {"this_property": ["r²SCAN+rVV10 single point with electric field gradients, 2 runs (15 atoms, spin-polarised): 2.1 min (6×6×6 k-mesh) and 3.5 min (8×8×8 k-mesh) on 16 vCPUs (Intel Xeon).", "r²SCAN+rVV10 single point (15 atoms, 6×6×6 k-mesh, spin-polarised): 2.2 min on 16 vCPUs (Intel Xeon).", "Together these used 2.1 vCPU-hours."]}}